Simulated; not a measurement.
{"formula": "AuInTe2", "space_group": "P-1", "property": "effective masses", "method": {"name": "r²SCAN+rVV10 without spin–orbit coupling or phonons, as the bare bands' conductivity masses, averaged over each edge's carriers at 300 K", "program": "The DFT code and BoltzTraP2 26.3.1", "known_error": "In our tests against HSE06 with spin–orbit coupling, r²SCAN's mean masses were 8% off for the electrons of 12 semiconductors and 13% off for the holes of nine, which were mostly too light."}, "notes": ["A carrier's mass is the harmonic mean over directions.", "The distance to the next band is the least at one k-point, among the states within 0.1 eV of the edge.", "Spin–orbit coupling on its heavy atoms can change the masses markedly.", "Coordinates of k are in the reciprocal axes of the conventional cell.", "The remaining notes are on the crystal's structure and ground state.", "Without spin–orbit coupling, a narrow gap in r²SCAN+rVV10 of a compound of Sb, Te, Hg or Tl can be too wide as well as too narrow."], "caution": "The crystal's structure or ground state is in some doubt; see the notes after the results.", "values": {"electron_mass_mₑ": 0.22, "electron_masses_by_direction_mₑ": {"at 16° from [11−1]": 0.13, "at 23° from a": 0.25, "at 9° from [111]": 0.56}, "electron_mass_within_layers_mₑ": 0.2, "electron_density_of_states_mass_mₑ": 0.26, "effective_density_of_conduction_states_at_300_K_per_cm3": 3.3e+18, "conduction_bottom_at": "zone-boundary point k = (0, 0.5, 0)", "distance_to_the_next_conduction_band_eV": 0.78, "hole_mass_mₑ": 0.67, "hole_masses_by_direction_mₑ": {"at 22° from [111]": 0.3, "at 24° from [10−1]": 1.3, "at 10° from [1−11]": 2.4}, "hole_mass_within_layers_mₑ": 0.59, "hole_density_of_states_mass_mₑ": 1.5, "effective_density_of_valence_states_at_300_K_per_cm3": 4.6e+19, "valence_top_at": "near k = (0.06, −0.13, 0.19)", "distance_to_the_next_valence_band_eV": 0.19}, "structure": {"cell": {"a": 4.494, "b": 6.883, "c": 8.62, "alpha": 88.85, "beta": 106.81, "gamma": 94.26}, "sites": [["Au", "2i", 0.2211, 0.4512, 0.2214], ["In", "2i", 0.4376, 0.1717, 0.8042], ["Te", "2i", 0.1592, 0.756, 0.3915], ["Te", "2i", 0.3716, 0.7519, 0.8589]], "relaxed_in": "r²SCAN+rVV10", "starting_structure": "a calculated one from the Alexandria database"}, "ground_state": {"method": "r²SCAN+rVV10", "program": "dft", "energy_above_hull_meV_per_atom": 44, "magnetic_order": "none"}, "notes_on_the_results": {"notes": ["The remaining notes are on the crystal's structure and ground state.", "Another structure of this formula, one from OQMD in space group I-42m, lies 36 meV per atom below the crystal."]}, "run_times": {"this_property": ["r²SCAN+rVV10 single point with band energies, 6 runs (8 atoms, 108 k-points): from 8 s (bands at 109 k-points) to 32 s (bands at 320 k-points) on 16 vCPUs, summing to 97 s.", "BoltzTraP2, band interpolation and Boltzmann transport (8 atoms, 3 bands, 605 irreducible k-points): 10 s on 4 vCPUs (AMD EPYC).", "Together these used 27 vCPU-minutes."]}}